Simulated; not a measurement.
{"series": "Binding of L, with a charge of 0, to give Pt(II) with 2 × L, at a net charge of +2", "what_changes": "the ligand L", "about": "These values are gathered from the members' own records, and the series may have further members that aren't given here. A pair of members is compared in the methods that have both. The methods disagree on it if two put it in opposite orders, each by more than any stated margin, and it's otherwise too close to tell if one is within that margin. Signs are counted likewise. A percentage is null where the mean size is within the margin. Agreement between methods doesn't show that they're right.", "quantities": [{"quantity": "log₁₀ K of binding, with 12 outer waters", "methods_and_checks": ["Single points in def2-TZVPD and SMD water, with any CCSD(T) in a local approximation (DLPNO) and near its basis limit, on B3LYP-D4's structures and vibrations of the lowest forms that a learned potential proposed, at 25 °C. Any CCSD(T) has ωB97M-V's outer waters. All methods share their arrangements, which scatter by about 6 kJ/mol a solute, so small differences between members may be chance. Against 553 binding constants that were measured, or follow from measured constants, ωB97M-V's values with 12 outer waters were 2.5 powers of ten off on average (50% of their mean size), with a mean error of +1.8. The other methods' average misses were: PBE0-D3(BJ) 3.3, r²SCAN-D4 2.9, CCSD(T) 2.5 (on 131). Between like-charged cases that differ only in the ion or the ligand, the 2741 changes were off by 67% of their measured mean size, and 92% of the 1754 of a power of ten or more had the right sign. Within one oxidation state, the 2708 changes were off by 67% of their measured mean size, and 92% of the 1736 of a power of ten or more had the right sign. The check of ωB97M-V, whose marks were 2 powers of ten, 50% and 85%, was missed."], "members": [{"member": "1,2,4-triazole, as C₂H₃N₃", "note": "[Pt(C₂H₃N₃)(H₂O)₃]²⁺ + C₂H₃N₃ ⇌ [Pt(C₂H₃N₃)₂(H₂O)₂]²⁺ + H₂O. Its record lists a doubt.", "ωB97M-V": 10.5, "PBE0-D3(BJ)": 10.2, "r²SCAN-D4": 10.4, "CCSD(T)": 11.8}, {"member": "ammonia, as NH₃", "note": "[Pt(NH₃)(H₂O)₃]²⁺ + NH₃ ⇌ [Pt(NH₃)₂(H₂O)₂]²⁺ + H₂O.", "ωB97M-V": 12.2, "PBE0-D3(BJ)": 11.7, "r²SCAN-D4": 10.1, "CCSD(T)": 13.3}, {"member": "ethanolamine, as C₂H₇NO", "note": "[Pt(C₂H₇NO)(H₂O)₂]²⁺ + C₂H₇NO ⇌ [Pt(C₂H₇NO)₂]²⁺ + 2 H₂O.", "ωB97M-V": 11.9, "PBE0-D3(BJ)": 12.0, "r²SCAN-D4": 10.4, "CCSD(T)": 14.1}, {"member": "ethylenediamine, as C₂H₈N₂", "note": "[Pt(C₂H₈N₂)(H₂O)₂]²⁺ + C₂H₈N₂ ⇌ [Pt(C₂H₈N₂)₂]²⁺ + 2 H₂O. Its record lists a doubt.", "ωB97M-V": 23.6, "PBE0-D3(BJ)": 24.0, "r²SCAN-D4": 22.3, "CCSD(T)": 26.5}, {"member": "hydroxylamine, as NH₂OH", "note": "[Pt(NH₂OH)(H₂O)₃]²⁺ + NH₂OH ⇌ [Pt(NH₂OH)₂(H₂O)₂]²⁺ + H₂O.", "ωB97M-V": 9.0, "PBE0-D3(BJ)": 9.9, "r²SCAN-D4": 9.6, "CCSD(T)": 10.3}, {"member": "imidazole, as C₃H₄N₂", "note": "[Pt(C₃H₄N₂)(H₂O)₃]²⁺ + C₃H₄N₂ ⇌ [Pt(C₃H₄N₂)₂(H₂O)₂]²⁺ + H₂O.", "ωB97M-V": 13.9, "PBE0-D3(BJ)": 15.0, "r²SCAN-D4": 13.6, "CCSD(T)": 15.1}, {"member": "pyrazole, as C₃H₄N₂", "note": "[Pt(C₃H₄N₂)(H₂O)₃]²⁺ + C₃H₄N₂ ⇌ [Pt(C₃H₄N₂)₂(H₂O)₂]²⁺ + H₂O.", "ωB97M-V": 12.0, "PBE0-D3(BJ)": 11.6, "r²SCAN-D4": 12.4, "CCSD(T)": 13.1}], "agreement": {"margin": 0.5, "all methods": {"on_each_member's_sign": {"agree": 7, "disagree": 0}, "on_each_pair's_order": {"agree": 14, "disagree": 1, "too_close_to_tell": 6}}, "PBE0-D3(BJ) against ωB97M-V": {"on_each_member's_sign": {"agree": 7, "disagree": 0}, "on_each_pair's_order": {"agree": 17, "disagree": 0, "too_close_to_tell": 4}, "mean_difference": 0.186, "mean_absolute_difference_as_percent_of_the_mean_size": 4.0, "mean_absolute_difference_in_changes_between_members_as_percent_of_their_mean_size": 15.9}, "r²SCAN-D4 against ωB97M-V": {"on_each_member's_sign": {"agree": 7, "disagree": 0}, "on_each_pair's_order": {"agree": 15, "disagree": 0, "too_close_to_tell": 6}, "mean_difference": -0.614, "mean_absolute_difference_as_percent_of_the_mean_size": 6.8, "mean_absolute_difference_in_changes_between_members_as_percent_of_their_mean_size": 25.7}, "CCSD(T) against ωB97M-V": {"on_each_member's_sign": {"agree": 7, "disagree": 0}, "on_each_pair's_order": {"agree": 18, "disagree": 0, "too_close_to_tell": 3}, "mean_difference": 1.59, "mean_absolute_difference_as_percent_of_the_mean_size": 11.9, "mean_absolute_difference_in_changes_between_members_as_percent_of_their_mean_size": 15.1}}}, {"quantity": "log₁₀ K of binding, with no outer waters", "methods_and_checks": ["Single points in def2-TZVPD and SMD water, with any CCSD(T) in a local approximation (DLPNO) and near its basis limit, on B3LYP-D4's structures and vibrations of the lowest forms that a learned potential proposed, at 25 °C. Each species' form was chosen by ωB97M-V, allowing for outer waters, and so needn't be its lowest without them, or in another method. Against 553 binding constants that were measured, or follow from measured constants, ωB97M-V's values with no outer waters were 9.3 powers of ten off on average (185% of their mean size), with a mean error of +9.3. The other methods' average misses were: PBE0-D3(BJ) 10.0, r²SCAN-D4 10.1, LC-ωPBE-D3(BJ) 10.4, CCSD(T) 9.1 (on 188). Between like-charged cases that differ only in the ion or the ligand, the 2741 changes were off by 121% of their measured mean size, and 93% of the 1754 of a power of ten or more had the right sign. Within one oxidation state, the 2708 changes were off by 120% of their measured mean size, and 93% of the 1736 of a power of ten or more had the right sign. The check of ωB97M-V, whose marks were 2 powers of ten, 50% and 85%, was missed."], "members": [{"member": "1,2,4-triazole, as C₂H₃N₃", "note": "[Pt(C₂H₃N₃)(H₂O)₃]²⁺ + C₂H₃N₃ ⇌ [Pt(C₂H₃N₃)₂(H₂O)₂]²⁺ + H₂O. Its record lists a doubt.", "ωB97M-V": 11.4, "PBE0-D3(BJ)": 12.8, "r²SCAN-D4": 12.2, "LC-ωPBE-D3(BJ)": 13.1, "CCSD(T)": 12.6}, {"member": "ammonia, as NH₃", "note": "[Pt(NH₃)(H₂O)₃]²⁺ + NH₃ ⇌ [Pt(NH₃)₂(H₂O)₂]²⁺ + H₂O.", "ωB97M-V": 15.3, "PBE0-D3(BJ)": 16.8, "r²SCAN-D4": 16.2, "LC-ωPBE-D3(BJ)": 16.4, "CCSD(T)": 16.4}, {"member": "ethanolamine, as C₂H₇NO", "note": "[Pt(C₂H₇NO)(H₂O)₂]²⁺ + C₂H₇NO ⇌ [Pt(C₂H₇NO)₂]²⁺ + 2 H₂O.", "ωB97M-V": 16.9, "PBE0-D3(BJ)": 18.1, "r²SCAN-D4": 17.7, "LC-ωPBE-D3(BJ)": 18.4, "CCSD(T)": 19.0}, {"member": "ethylenediamine, as C₂H₈N₂", "note": "[Pt(C₂H₈N₂)(H₂O)₂]²⁺ + C₂H₈N₂ ⇌ [Pt(C₂H₈N₂)₂]²⁺ + 2 H₂O. Its record lists a doubt.", "ωB97M-V": 29.1, "PBE0-D3(BJ)": 31.3, "r²SCAN-D4": 29.9, "LC-ωPBE-D3(BJ)": 31.8, "CCSD(T)": 32.0}, {"member": "hydroxylamine, as NH₂OH", "note": "[Pt(NH₂OH)(H₂O)₃]²⁺ + NH₂OH ⇌ [Pt(NH₂OH)₂(H₂O)₂]²⁺ + H₂O.", "ωB97M-V": 12.0, "PBE0-D3(BJ)": 13.4, "r²SCAN-D4": 13.4, "LC-ωPBE-D3(BJ)": 12.8, "CCSD(T)": 13.3}, {"member": "imidazole, as C₃H₄N₂", "note": "[Pt(C₃H₄N₂)(H₂O)₃]²⁺ + C₃H₄N₂ ⇌ [Pt(C₃H₄N₂)₂(H₂O)₂]²⁺ + H₂O.", "ωB97M-V": 15.0, "PBE0-D3(BJ)": 16.4, "r²SCAN-D4": 16.1, "LC-ωPBE-D3(BJ)": 16.7, "CCSD(T)": 16.1}, {"member": "pyrazole, as C₃H₄N₂", "note": "[Pt(C₃H₄N₂)(H₂O)₃]²⁺ + C₃H₄N₂ ⇌ [Pt(C₃H₄N₂)₂(H₂O)₂]²⁺ + H₂O.", "ωB97M-V": 12.5, "PBE0-D3(BJ)": 14.0, "r²SCAN-D4": 13.8, "LC-ωPBE-D3(BJ)": 14.2, "CCSD(T)": 13.6}], "agreement": {"margin": 0.5, "all methods": {"on_each_member's_sign": {"agree": 7, "disagree": 0}, "on_each_pair's_order": {"agree": 18, "disagree": 0, "too_close_to_tell": 3}}, "PBE0-D3(BJ) against ωB97M-V": {"on_each_member's_sign": {"agree": 7, "disagree": 0}, "on_each_pair's_order": {"agree": 19, "disagree": 0, "too_close_to_tell": 2}, "mean_difference": 1.51, "mean_absolute_difference_as_percent_of_the_mean_size": 9.4, "mean_absolute_difference_in_changes_between_members_as_percent_of_their_mean_size": 5.0}, "r²SCAN-D4 against ωB97M-V": {"on_each_member's_sign": {"agree": 7, "disagree": 0}, "on_each_pair's_order": {"agree": 19, "disagree": 0, "too_close_to_tell": 2}, "mean_difference": 1.01, "mean_absolute_difference_as_percent_of_the_mean_size": 6.3, "mean_absolute_difference_in_changes_between_members_as_percent_of_their_mean_size": 4.7}, "LC-ωPBE-D3(BJ) against ωB97M-V": {"on_each_member's_sign": {"agree": 7, "disagree": 0}, "on_each_pair's_order": {"agree": 18, "disagree": 0, "too_close_to_tell": 3}, "mean_difference": 1.6, "mean_absolute_difference_as_percent_of_the_mean_size": 10.0, "mean_absolute_difference_in_changes_between_members_as_percent_of_their_mean_size": 10.8}, "CCSD(T) against ωB97M-V": {"on_each_member's_sign": {"agree": 7, "disagree": 0}, "on_each_pair's_order": {"agree": 19, "disagree": 0, "too_close_to_tell": 2}, "mean_difference": 1.54, "mean_absolute_difference_as_percent_of_the_mean_size": 9.6, "mean_absolute_difference_in_changes_between_members_as_percent_of_their_mean_size": 11.6}}}, {"quantity": "the product's shortest bond from the centre to that ligand, in Å", "methods_and_checks": ["B3LYP-D4 in C-PCM water, with no outer waters. Each species' form was chosen by ωB97M-V, allowing for outer waters, and so needn't be its lowest without them, or in another method."], "members": [{"member": "1,2,4-triazole, as C₂H₃N₃", "note": "In [Pt(C₂H₃N₃)₂(H₂O)₂]²⁺.", "B3LYP-D4": 1.988}, {"member": "ammonia, as NH₃", "note": "In [Pt(NH₃)₂(H₂O)₂]²⁺.", "B3LYP-D4": 2.026}, {"member": "ethanolamine, as C₂H₇NO", "note": "In [Pt(C₂H₇NO)₂]²⁺.", "B3LYP-D4": 2.031}, {"member": "ethylenediamine, as C₂H₈N₂", "note": "In [Pt(C₂H₈N₂)₂]²⁺.", "B3LYP-D4": 2.073}, {"member": "hydroxylamine, as NH₂OH", "note": "In [Pt(NH₂OH)₂(H₂O)₂]²⁺.", "B3LYP-D4": 2.021}, {"member": "imidazole, as C₃H₄N₂", "note": "In [Pt(C₃H₄N₂)₂(H₂O)₂]²⁺.", "B3LYP-D4": 1.988}, {"member": "pyrazole, as C₃H₄N₂", "note": "In [Pt(C₃H₄N₂)₂(H₂O)₂]²⁺.", "B3LYP-D4": 1.987}]}]}